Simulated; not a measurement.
{"formula": "Cs3CdMn2Cl9", "space_group": "P-3m1", "property": "orbital make-up of the electronic states", "method": {"name": "r²SCAN+U+rVV10 (U = 1.7 eV on Mn), with Löwdin's projections of the states", "program": "our DFT code", "known_error": "In our tests on eleven compounds of Cr to Ni, VASP's U, which acts on other orbitals than our DFT code's, gave the d states 1 to 9 points more of the valence edge, in one made the lowest empty state another band's, and moved the d states' centre up by up to 0.4 eV and the anion's p down by up to 0.6 in the five where those were compared, while another choice of orbitals often changes a share by 10 to 60% of itself."}, "notes": ["Our DFT code projects the states on free atoms' orbitals, made orthogonal by Löwdin's method, and our own script averages over energy, so counts and shares are approximate.", "A shell's centre is the mean energy of the middle 80% of its filled states, over all its element's atoms, and its marks are the means around their 10% and 90% points. Its count includes its share of the bonds, so a formally empty shell has one too.", "In our tests against measurement (in arXiv:1505.05245 and arXiv:2007.11150), r²SCAN put the d states of Zn and Cd 1.6 to 3.2 eV too high.", "Energies are from the valence-band top, and states are counted down to −12 eV, or −17 for Cs 5p, Cd 4d and Cl 3p. A shell may have gaps between its marks, so its centre is a mean and needn't be a level. Weight in a distant band can pull a mark far out, and the centre too.", "The U lowers the filled states of the shell that it acts on and raises the empty ones, so these figures depend on its size.", "The shares of the highest filled and the lowest empty state are means over any states that are degenerate with them. Those within 0.3 eV can differ, since a flatter band nearby can outweigh that state.", "The empty d shell of Cs isn't projected on, so the other atoms' shares take in part of that weight.", "These states are calculated without spin–orbit coupling, which would split Cs 5p.", "The remaining notes are on the crystal's structure and ground state.", "In our tests on five chlorides and bromides, the gap in r²SCAN with a U was up to 1.5 eV too narrow.", "r²SCAN+U+rVV10 can choose the wrong magnetic order, or give one to a crystal that really has none."], "caution": "Some of these results are doubtful; see the notes after them.", "structure": {"cell": {"a": 7.257, "c": 8.889}, "sites": [["Cs", "1a", 0, 0, 0], ["Cs", "2d", "1/3", "2/3", 0.3342], ["Cd", "1b", 0, 0, 0.5], ["Mn", "2d", "1/3", "2/3", 0.8372], ["Cl", "3e", 0.5, 0, 0], ["Cl", "6i", 0.1697, 0.8303, 0.6706]], "relaxed_in": "r²SCAN+U+rVV10 (U = 1.7 eV on Mn)", "starting_structure": "a calculated one from the Alexandria database"}, "values": {"filled_shells": {"Cs 5p": {"electrons_per_atom": 6.0, "centre_eV": -6.17, "lower_mark_eV": -6.3, "upper_mark_eV": -5.8}, "Cd 4d": {"electrons_per_atom": 10.0, "centre_eV": -7.11, "lower_mark_eV": -7.3, "upper_mark_eV": -6.5}, "Mn 3d": {"electrons_per_atom": 5.2, "centre_eV": -2.56, "lower_mark_eV": -3.8, "upper_mark_eV": -0.5}, "Cl 3p": {"electrons_per_atom": 5.7, "centre_eV": -1.7, "lower_mark_eV": -3.7, "upper_mark_eV": -0.7}}, "shares_within_0.3_eV_of_the_valence_band_top_percent": {"Cl 3p": 64, "Mn 3d": 32, "Cd 4d": 2, "the rest": 3}, "shares_within_0.3_eV_of_the_conduction_band_bottom_percent": {"Cl 3p": 8, "Mn 3d": 1, "the rest": 92}, "shares_of_the_highest_filled_state_percent": {"Cl 3p": 67, "Mn 3d": 29, "Cd 4d": 2, "the rest": 2}, "shares_of_the_lowest_empty_state_percent": {"Cl 3p": 4, "the rest": 96}}, "ground_state": {"method": "r²SCAN+U+rVV10", "program": "our DFT code", "energy_above_hull_meV_per_atom": 3, "magnetic_order": "antiferromagnetic"}, "notes_on_the_results": {"notes": ["The highest energy at which Cs 5p holds most of the states is −6.04 eV, and the next band begins 1.00 eV above that.", "The rest of the states lies in shells that aren't named, such as most elements' outer s, or in no orbital, as between the atoms. At the conduction-band bottom it is so large that the named shells are a poor description. Most metals' empty p shells aren't projected on, so their neighbours' counts and shares take in part of that weight."]}, "run_times": {"this_property": ["Our DFT code, r²SCAN+U+rVV10 single point with density of states (15 atoms, 48 k-points, 567-point k-mesh for the density of states, spin-polarised): 2.1 min on 16 vCPUs (Intel Xeon)."]}}